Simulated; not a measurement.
{"formula": "MnTe", "space_group": "P6_3/mmc", "property": "quasiparticle band gap", "method": {"name": "G₀W₀ from r²SCAN, without phonons or spin–orbit coupling, but for the values that name the coupling", "program": "VASP 6.6.1", "known_error": "In our tests on 16 magnetic insulators of 3d metals, G₀W₀ from r²SCAN missed the measured gap, mostly an optical one, by 0.35 eV on average and by 1.1 at worst, and was usually too narrow."}, "notes": ["VASP gives the quasiparticle levels, in the ground state's magnetic order, and our own scripts extrapolate them in k-points and basis and interpolate them between k-points.", "Coordinates of k are in the reciprocal axes of the conventional cell.", "The remaining notes are on the crystal's structure and ground state.", "A real form can lie above another if it is made at high pressure or temperature. DFT can also misrank two forms, as r²SCAN puts rutile above anatase, and hcp Co above bcc.", "r²SCAN+rVV10 can choose the wrong magnetic order, or give one to a crystal that really has none."], "values": {"band_gap_eV": 1.25, "gap_type": "indirect", "valence_top_at": "A", "conduction_bottom_at": "K", "least_direct_gap_eV": 1.93, "least_direct_gap_at": "near k = (0.33, 0, 0.21)", "numerical_error_eV": 0.08, "band_gap_with_spin_orbit_eV": 0.98, "band_gap_in_r²SCAN_eV": 0.75, "quasiparticle_weight_at_valence_top": 0.73, "quasiparticle_weight_at_conduction_bottom": 0.74}, "measured": ["The measured band gap is about 1.3 eV, an indirect gap, at liquid-helium temperature, on a bulk sample, taken here to be of the form with space group P6_3/mmc (quoted by Dzian et al., arXiv:2502.18933, 2025).", "Another published value of the band gap is 1.46 ± 0.1 eV, an indirect gap, at 300 K, by optical absorption, on films, taken here to be of the form with space group P6_3/mmc (Kriegner et al., Nature Communications, 2016).", "A measured gap includes the effects of vibrations and of spin–orbit coupling, which usually narrow it, and an optical one is lower again by the exciton's binding. Where the gap is indirect, a value that isn't said to be direct or indirect may be the lowest direct gap.", "Measured: optical gap 1.3 eV (NiAs type, approximate value).", "Measured: optical gap 1.3 eV (B8).", "Measured: smallest direct gap 1.3 eV (NiAs type, approximate)."], "structure": {"cell": {"a": 4.108, "c": 6.576}, "sites": [["Mn", "2a", 0, 0, 0], ["Te", "2c", "1/3", "2/3", 0.25]], "relaxed_in": "r²SCAN+rVV10", "starting_structure": "a measured one from the Crystallography Open Database"}, "ground_state": {"method": "r²SCAN+rVV10", "program": "our DFT code", "energy_above_hull_meV_per_atom": 12, "band_gap_eV": 0.74, "band_gap_with_spin_orbit_eV": 0.48, "magnetic_order": "antiferromagnetic"}, "notes_on_the_results": {"notes": ["In r²SCAN+rVV10 the conduction-band bottom lies elsewhere, at a point near k = (0.49, 0, 0.4).", "By their charge within the atoms' spheres, the states at the top are 32% Te p and 20% Mn d, and those at the bottom 19% Mn d and 14% Mn s. At the bottom, most of the charge lies between the spheres. At the k-points that were calculated, the lowest empty level with 35% or more of its charge in d orbitals lies 0.25 eV above the bottom. It has 56% in them, with most on Mn. In r²SCAN a d level is the lowest. In these runs r²SCAN's own gap is 0.75 eV, and these two states lie 0.81 eV apart in it. The electrons' permittivity ε∞, in the RPA on r²SCAN's orbitals, is 15.9 on the finest mesh, and 26.3 on the one before. The quasiparticles' weights Z are 0.73 at the top and 0.74 at the bottom.", "Convergence: meshes of 8 and 18 k-points, with the screening and the empty bands cut off at 100 eV, put the two edge states 1.13 eV apart. Extrapolating the mesh changes that by +0.03 eV, and extrapolating the basis by +0.10 eV. These steps are numerical, and only their sum is G₀W₀'s gap. The basis's effect was found on a coarse mesh, with cutoffs of up to 400 eV, and carried to these states by a fit on their orbitals. The gap's numerical error is about ±0.08 eV, mostly from the k-mesh.", "With spin–orbit coupling and the spins along c, the gap is 0.98 eV and the lowest empty d level lies 0.25 eV above the bottom. The shifts are those of like states in self-consistent r²SCAN+U, at the edges' k-points and others near them in energy. That run has a U of 4 eV, starts from the collinear filling of the d orbitals, and tries no other.", "The remaining notes are on the crystal's structure and ground state.", "The crystal lies 12 meV per atom above another structure of this formula, one from our own calculations in space group P4/nmm."]}, "run_times": {"this_property": ["Our DFT code, r²SCAN+rVV10 single point with band energies (4 atoms, 486 k-points, bands at 4 k-points, spin-polarised): 9 s on 4 vCPUs (AMD EPYC)."]}}